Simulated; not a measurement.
{"formula": "LaPtCu", "space_group": "P-6m2", "property": "plasma frequency and Fermi velocity", "method": {"name": "r²SCAN", "program": "The DFT code and BoltzTraP2 26.3.1", "known_error": "In our tests on 28 metals, its plasma frequencies missed the measured ones by 13% in the median and were mostly too high, most of all in the magnets Fe and FeSn, at 1.7 and 2.6 times the measured."}, "notes": ["BoltzTraP2 interpolated the bands from 1547 irreducible k-points. The sums over the Fermi surface are at 300 K, without spin–orbit coupling. The plasma frequency is Drude's, unscreened. All electrons are taken to have one mean free path λ, which isn't calculated. Correlations that make electrons heavier are left out."], "values": {"plasma_frequency_eV": 3.82, "rms_fermi_velocity_1e5_m_per_s": 4.75, "resistivity_times_mean_free_path_1e-16_ohm_m2": 17.3, "lowest_plasma_frequency_eV": 3.35, "highest_plasma_frequency_eV": 4.04, "resistivity_times_mean_free_path_along_best_axis_1e-16_ohm_m2": 15.6, "resistivity_times_mean_free_path_along_worst_axis_1e-16_ohm_m2": 22.3}, "structure": {"cell": {"a": 4.363, "c": 3.932}, "sites": [["La", "1a", 0, 0, 0], ["Pt", "1d", "1/3", "2/3", 0.5], ["Cu", "1f", "2/3", "1/3", 0.5]], "relaxed_in": "r²SCAN", "starting_structure": "a calculated one from the Alexandria database"}, "ground_state": {"method": "r²SCAN", "program": "dft", "energy_above_hull_meV_per_atom": 49, "magnetic_order": "none"}, "notes_on_the_results": {"notes": ["The plasma frequency is 4.04 eV in the ab plane and 3.35 along c, with a root mean square of 3.82. On their own k-mesh, these sums have 0.54 states per eV and atom at the Fermi level.", "The resistivity times λ is 15.6 × 10⁻¹⁶ Ω m² in the ab plane and 22.3 along c, with a harmonic mean of 17.3.", "The remaining notes are on the crystal's structure and ground state.", "Another structure of this formula, one from Alexandria in space group P6_3/mmc, lies 12 meV per atom below the crystal."]}, "run_times": {"this_property": ["r²SCAN single point with band energies, 6 runs (3 atoms, 810 k-points): from 10 s (bands at 112 k-points) to 18 s (bands at 576 k-points) on 4 vCPUs (AMD EPYC), summing to 83 s.", "r²SCAN single point with band energies (3 atoms, 810 k-points, bands at 1,547 k-points): 12 s on 16 vCPUs (AMD EPYC).", "BoltzTraP2, band interpolation and Boltzmann transport, 4 runs (3 atoms, 3 bands): from 7 s (112 irreducible k-points) to 22 s (1,547 irreducible k-points) on 4 vCPUs (Intel Xeon), summing to 45 s.", "Together these used 12 vCPU-minutes."]}}